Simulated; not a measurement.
{"formula": "KSrVO4", "space_group": "P2_12_12_1", "property": "spin–orbit splittings at the band edges", "method": {"name": "r²SCAN with spin–orbit coupling", "program": "dft", "known_error": "In our tests on 11 semiconductors with no atom heavier than tellurium, r²SCAN's split-off energies were typically 5% under the measured ones (in Carrier and Wei, arXiv:cond-mat/0403409), while its gaps are usually too narrow, and its spin splittings have had only one test against measurement (Sakano et al., arXiv:1205.3005)."}, "notes": ["The bands, and so the gap, were made self-consistent with spin–orbit coupling, with no atom moved.", "Coordinates of k are in the reciprocal axes of the conventional cell.", "The remaining notes are on the crystal's structure and ground state.", "In a chromate or an alkali metal's vanadate, the gap in r²SCAN can be too wide, as four were by 15 to 23% in our tests."], "values": {"r²SCAN_gap_without_the_coupling_eV": 4.27, "r²SCAN_gap_with_the_coupling_eV": 4.27, "valence_top_at": "Γ", "conduction_bottom_at": "near k = (0, 0.25, 0)", "valence_spin_splitting_meV": 0, "valence_spin_splitting_coefficient_α_eV_Å": "under 0.05", "conduction_spin_splitting_meV": 0}, "structure": {"cell": {"a": 5.829, "b": 7.445, "c": 9.942}, "sites": [["K", "4a", 0.0165, 0.0926, 0.4224], ["Sr", "4a", 0.0208, 0.2505, 0.8013], ["V", "4a", 0.0157, 0.5253, 0.4161], ["O", "4a", 0.0066, 0.4299, 0.5732], ["O", "4a", 0.0684, 0.7477, 0.4367], ["O", "4a", 0.2362, 0.9843, 0.1687], ["O", "4a", 0.2439, 0.443, 0.3276]], "relaxed_in": "r²SCAN", "starting_structure": "a measured one from the Crystallography Open Database"}, "ground_state": {"method": "r²SCAN", "program": "dft", "energy_above_hull_meV_per_atom": 0, "magnetic_order": "none"}, "notes_on_the_results": {"notes": ["Without the coupling, neither edge is a threefold level that lies clear of the other bands, so no split-off energy is given.", "Spins at the valence edge: the band's two branches lie within 1 meV of each other. Near Γ they have no splitting that is linear in k, or one with a coefficient under 0.05 eV Å.", "Spins at the conduction edge: the band's two branches lie within 1 meV of each other. The edge is a valley away from the k-points at which time reversal makes them meet, so it has no linear coefficient. Of such points the band comes nearest to the edge at Γ, 9.4 meV higher, near which its branches part by 2αk, with α of 0.09 eV Å along [1 0 0] and next to nothing across it."]}, "run_times": {"this_property": ["r²SCAN+SOC single point with band energies (28 atoms, 24 k-points, with a search for the band edges over many further k-points): 3.2 min on 16 vCPUs (AMD EPYC)."]}}